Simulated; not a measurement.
{"formula": "InVF3", "space_group": "C2/m", "property": "band gap", "method": {"name": "HSE06, without phonons or spin–orbit coupling", "program": "dft", "known_error": "In our tests on 44 magnetic insulators of 3d metals, HSE06 missed the measured gap, mostly an edge of absorption, by 0.7 eV on average, and was usually too wide."}, "notes": ["HSE06's band edges were sought on its k-mesh, at points where the ground state's bands lie at or near their edges, and where its own levels pointed to a narrower gap. So a place that symmetry doesn't fix is usually taken from those bands, and is only rough.", "HSE06 can hold up moments and open a false gap in a compound that is really a metal, as many with one d electron or a mixed valence are.", "HSE06 with spin–orbit coupling isn't set up here for magnets.", "Spin–orbit coupling, which is left out, may change this gap.", "Coordinates of k are in the reciprocal axes of the conventional cell.", "The remaining notes are on the crystal's structure and ground state.", "r²SCAN+U+rVV10 can choose the wrong magnetic order, or give one to a crystal that really has none."], "caution": "The crystal's structure or ground state is in some doubt; see the notes after the results.", "structure": {"cell": {"a": 9.675, "b": 4.147, "c": 8.734, "beta": 108.85}, "sites": [["In", "4i", 0.1464, 0, 0.3537], ["V", "4i", 0.3696, 0, 0.0603], ["F", "4i", 0.1411, 0, 0.9527], ["F", "4i", 0.3408, 0, 0.2776], ["F", "4i", 0.4044, 0, 0.8349]], "relaxed_in": "r²SCAN+U+rVV10 (U = 1 eV on V)", "starting_structure": "a calculated one from the Alexandria database"}, "values": {"band_gap_eV": 1.92, "gap_type": "indirect", "valence_top_at": "near k = (0.02, 0.49, −0.49)", "conduction_bottom_at": "near k = (0, 0.6, 0)", "least_direct_gap_eV": 2.01, "least_direct_gap_at": "near k = (0, 0.6, 0)", "band_gap_with_spin_orbit_eV": null, "sizes_of_the_largest_moments_within_atomic_spheres_μB": {"V": 2.19}}, "ground_state": {"method": "r²SCAN+U+rVV10", "program": "dft", "energy_above_hull_meV_per_atom": 100, "band_gap_eV": 1.1, "magnetic_order": "antiferromagnetic"}, "notes_on_the_results": {"notes": ["The remaining notes are on the crystal's structure and ground state.", "The crystal's relaxation moved far from the starting structure.", "Another structure of this formula, one from Alexandria in space group Pm-3m, lies 40 meV per atom below the crystal."]}, "run_times": {"this_property": ["HSE06 single point with band energies (10 atoms, 50 k-points, bands at 8 k-points, spin-polarised): 34 s on 16 vCPUs (AMD EPYC)."]}}